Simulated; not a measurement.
{"formula": "ReTeS", "space_group": "F-43m", "property": "effective masses", "method": {"name": "r²SCAN without spin–orbit coupling or phonons, as the bare bands' conductivity masses, averaged over each edge's carriers at 300 K", "program": "The DFT code and BoltzTraP2 26.3.1"}, "notes": ["The distance to the next band is the least at one k-point, among the states within 0.1 eV of the edge.", "Spin–orbit coupling on its heavy atoms can change the masses markedly.", "Spin–orbit coupling splits a degenerate valence top, and in our tests on nine cubic crystals made the holes' density-of-states mass 1.8 times lighter.", "The remaining notes are on the crystal's structure and ground state.", "With spin–orbit coupling a gap in r²SCAN is usually too narrow, so it needn't be nearer the real one than the gap without."], "caution": "Some of these results are doubtful; see the notes after them.", "values": {"electron_mass_mₑ": 0.4, "electron_density_of_states_mass_mₑ": 0.81, "effective_density_of_conduction_states_at_300_K_per_cm3": 1.8e+19, "conduction_bottom_at": "X", "distance_to_the_next_conduction_band_eV": 0.23, "hole_mass_mₑ": 0.41, "hole_density_of_states_mass_mₑ": 0.83, "effective_density_of_valence_states_at_300_K_per_cm3": 1.9e+19, "valence_top_at": "Γ", "distance_to_the_next_valence_band_eV": 0.0}, "structure": {"cell": {"a": 10.136}, "sites": [["Re", "16e", 0.0973, 0.0973, 0.0973], ["Te", "16e", 0.3723, 0.3723, 0.3723], ["S", "16e", 0.8716, 0.8716, 0.8716]], "relaxed_in": "r²SCAN", "starting_structure": "a measured one from the Crystallography Open Database"}, "ground_state": {"method": "r²SCAN", "program": "dft", "energy_above_hull_meV_per_atom": 0, "magnetic_order": "none"}, "notes_on_the_results": {"notes": ["Three bands meet at the valence top.", "The gap of these bands, 0.24 eV, is well under HSE06's with spin–orbit coupling, 0.43, so their edges may be other states than the real ones, or have other shapes.", "The remaining notes are on the crystal's structure and ground state.", "In r²SCAN, a gap as narrow as this crystal's is often half the real one, or less."], "on_the_method": {"known_error": "These bands' gap is far from HSE06's, which our tests don't cover, and a light band's mass can then be off by a factor of two or more."}}, "run_times": {"this_property": ["r²SCAN single point with band energies, 3 runs (12 atoms, 5×5×5 k-mesh): from 11 s (bands at 16 k-points) to 20 s (bands at 63 k-points) on 4 vCPUs (AMD EPYC), summing to 50 s.", "r²SCAN single point with band energies, 3 runs (12 atoms, 5×5×5 k-mesh): from 13 s (bands at 77 k-points) to 30 s (bands at 320 k-points) on 16 vCPUs (AMD EPYC), summing to 66 s.", "BoltzTraP2, band interpolation and Boltzmann transport (12 atoms, 6 bands, 162 irreducible k-points): 6 s on 4 vCPUs (AMD EPYC).", "Together these used 21 vCPU-minutes."]}}